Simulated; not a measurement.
{"series": "Core levels of the products of the adsorption of the dimethylaminosilanes on bare Pt(111)", "what_changes": "the number of amino groups", "about": "These values are gathered from the members' own records, and the series may have further members that aren't given here. A pair of members is compared in the methods that have both. The methods disagree on it if two put it in opposite orders, each by more than any stated margin, and it's otherwise too close to tell if one is within that margin. Signs are counted likewise. A percentage is null where the mean size is within the margin. Agreement between methods doesn't show that they're right.", "quantities": [{"quantity": "Si 2p3/2 binding energy from the Fermi level, in eV", "methods_and_checks": ["Plane-wave PAW DFT in VASP 6.6.1, as the difference of total energies with and without a core hole, corrected on a surface for the hole's periodic images. Each functional takes the same structure, which r²SCAN+rVV10 in our DFT code relaxed, mostly from a learned potential's proposal. Each element's binding energies are tied to one measured line, so the functionals' agreement on their size shows little, and it's their changes between members that test them. The runs have a frozen core, and on our test molecules r²SCAN's 2p shifts of Al, Si, P and S were on average 6 to 7% larger than all-electron PySCF's, by up to 0.6 eV, and some metals' were off by as large a share or more. A small shift whose initial- and final-state parts nearly cancel can be off by a larger one. A member with unlike atoms of an element gives the sort that its note names. Unless the quantity names an element, that atom can be of another element from one member to the next, as the one that binds comes first. Outside metals each face has its own zero, its vacuum level, so a change of binding energy between faces includes that of their potentials, and spectra wouldn't show it as it stands. Members can differ in their site and coverage, and their own records have the known errors."], "members": [{"member": "SiH4", "note": "2p3/2 of Si in SiH, bonded to H, and to 3 Pt of the surface; its sort is unchecked against measurements", "r²SCAN": 99.67, "RPBE": 99.7, "PBEsol": 99.78}, {"member": "SiH(NMe2)3", "note": "2p3/2 of Si in C6H18N3Si, bonded to 3 N, and to Pt of the surface; its sort is unchecked against measurements", "r²SCAN": 101.04, "RPBE": 101.02, "PBEsol": 100.99}], "agreement": {"margin": 0.1, "all methods": {"on_each_member's_sign": {"agree": 2, "disagree": 0}, "on_each_pair's_order": {"agree": 1, "disagree": 0}}, "RPBE against r²SCAN": {"on_each_member's_sign": {"agree": 2, "disagree": 0}, "on_each_pair's_order": {"agree": 1, "disagree": 0}, "mean_difference": 0.005, "mean_absolute_difference_as_percent_of_the_mean_size": 0.0, "mean_absolute_difference_in_changes_between_members_as_percent_of_their_mean_size": 3.6}, "PBEsol against r²SCAN": {"on_each_member's_sign": {"agree": 2, "disagree": 0}, "on_each_pair's_order": {"agree": 1, "disagree": 0}, "mean_difference": 0.03, "mean_absolute_difference_as_percent_of_the_mean_size": 0.1, "mean_absolute_difference_in_changes_between_members_as_percent_of_their_mean_size": 11.7}}}, {"quantity": "shift of the named atom's line from the free molecule's, in eV", "methods_and_checks": ["Plane-wave PAW DFT in VASP 6.6.1, as the difference of total energies with and without a core hole, corrected on a surface for the hole's periodic images. Each functional takes the same structure, which r²SCAN+rVV10 in our DFT code relaxed, mostly from a learned potential's proposal. Each element's binding energies are tied to one measured line, so the functionals' agreement on their size shows little, and it's their changes between members that test them. The runs have a frozen core, and on our test molecules r²SCAN's 2p shifts of Al, Si, P and S were on average 6 to 7% larger than all-electron PySCF's, by up to 0.6 eV, and some metals' were off by as large a share or more. A small shift whose initial- and final-state parts nearly cancel can be off by a larger one. A member with unlike atoms of an element gives the sort that its note names. Unless the quantity names an element, that atom can be of another element from one member to the next, as the one that binds comes first. Outside metals each face has its own zero, its vacuum level, so a change of binding energy between faces includes that of their potentials, and spectra wouldn't show it as it stands. Members can differ in their site and coverage, and their own records have the known errors."], "members": [{"member": "SiH4", "note": "2p3/2 of Si in SiH, bonded to H, and to 3 Pt of the surface; counted from free SiH4's Si bonded to 4 H; its sort is unchecked against measurements", "r²SCAN": -1.64, "RPBE": -1.87, "PBEsol": -1.48}, {"member": "SiH(NMe2)3", "note": "2p3/2 of Si in C6H18N3Si, bonded to 3 N, and to Pt of the surface; counted from free SiH(NMe2)3's Si bonded to H and 3 N; its sort is unchecked against measurements", "r²SCAN": 0.67, "RPBE": 0.49, "PBEsol": 0.74}], "agreement": {"margin": 0.1, "all methods": {"on_each_member's_sign": {"agree": 2, "disagree": 0}, "on_each_pair's_order": {"agree": 1, "disagree": 0}}, "RPBE against r²SCAN": {"on_each_member's_sign": {"agree": 2, "disagree": 0}, "on_each_pair's_order": {"agree": 1, "disagree": 0}, "mean_difference": -0.205, "mean_absolute_difference_as_percent_of_the_mean_size": 17.7, "mean_absolute_difference_in_changes_between_members_as_percent_of_their_mean_size": 2.2}, "PBEsol against r²SCAN": {"on_each_member's_sign": {"agree": 2, "disagree": 0}, "on_each_pair's_order": {"agree": 1, "disagree": 0}, "mean_difference": 0.115, "mean_absolute_difference_as_percent_of_the_mean_size": 10.0, "mean_absolute_difference_in_changes_between_members_as_percent_of_their_mean_size": 3.9}}}, {"quantity": "shift from the substrate's own line, of a surface atom that the species has changed, in eV", "methods_and_checks": ["Plane-wave PAW DFT in VASP 6.6.1, as the difference of total energies with and without a core hole, corrected on a surface for the hole's periodic images. Each functional takes the same structure, which r²SCAN+rVV10 in our DFT code relaxed, mostly from a learned potential's proposal. Each element's binding energies are tied to one measured line, so the functionals' agreement on their size shows little, and it's their changes between members that test them. The runs have a frozen core, and on our test molecules r²SCAN's 2p shifts of Al, Si, P and S were on average 6 to 7% larger than all-electron PySCF's, by up to 0.6 eV, and some metals' were off by as large a share or more. A small shift whose initial- and final-state parts nearly cancel can be off by a larger one. A member with unlike atoms of an element gives the sort that its note names. Unless the quantity names an element, that atom can be of another element from one member to the next, as the one that binds comes first. Outside metals each face has its own zero, its vacuum level, so a change of binding energy between faces includes that of their potentials, and spectra wouldn't show it as it stands. Members can differ in their site and coverage, and their own records have the known errors."], "members": [{"member": "SiH4", "note": "4f7/2 of surface Pt bonded to 9 Pt, and to Si of the species; its sort is unchecked against measurements", "r²SCAN": 0.43, "RPBE": 0.36, "PBEsol": 0.32}, {"member": "SiH(NMe2)3", "note": "4f7/2 of surface Pt bonded to 9 Pt, and to N of the species; its sort is unchecked against measurements", "r²SCAN": 0.26, "RPBE": 0.2, "PBEsol": 0.2}], "agreement": {"margin": 0.1, "all methods": {"on_each_member's_sign": {"agree": 2, "disagree": 0}, "on_each_pair's_order": {"agree": 1, "disagree": 0}}, "RPBE against r²SCAN": {"on_each_member's_sign": {"agree": 2, "disagree": 0}, "on_each_pair's_order": {"agree": 1, "disagree": 0}, "mean_difference": -0.065, "mean_absolute_difference_as_percent_of_the_mean_size": 18.8, "mean_absolute_difference_in_changes_between_members_as_percent_of_their_mean_size": 5.9}, "PBEsol against r²SCAN": {"on_each_member's_sign": {"agree": 2, "disagree": 0}, "on_each_pair's_order": {"agree": 1, "disagree": 0}, "mean_difference": -0.085, "mean_absolute_difference_as_percent_of_the_mean_size": 24.6, "mean_absolute_difference_in_changes_between_members_as_percent_of_their_mean_size": 29.4}}}]}